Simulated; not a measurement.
{"formula": "Zn15Ga", "space_group": "P-6m2", "property": "phonon-limited electrical resistivity", "method": {"name": "Harmonic phonons and their coupling to the electrons by linear response in r²SCAN, without spin–orbit coupling, and then the Boltzmann equation, whose result our own script scales to the converged plasma energy", "program": "dft", "known_error": "In our tests it gave 0.35 to 1.6 times the measured resistivities of 37 compounds, and typically 0.85 times."}, "notes": ["The mesh of phonons stands for a supercell 16 Å wide. The electrons' smearing of 0.4 eV, with which the phonons were calculated, can hide a weak charge-density wave. For the sums over the Fermi surface, the phonons and their coupling were interpolated onto a much denser mesh.", "The resistivity that is given without an axis is the inverse of the conductivity's mean over directions, the mean free path is a mean too, and the plasma energy a root mean square.", "In our tests on 20 superconductors, λ in r²SCAN was typically 1.5 times the value inferred from experiment."], "caution": "Some of these results are doubtful; see the notes after them.", "structure": {"cell": {"a": 5.202, "c": 10.078}, "sites": [["Zn", "1a", 0, 0, 0], ["Zn", "2h", "1/3", "2/3", 0.2563], ["Zn", "3j", 0.4994, 0.5006, 0], ["Zn", "3k", 0.5004, 0.4996, 0.5], ["Zn", "6n", 0.8331, 0.1669, 0.2444], ["Ga", "1b", 0, 0, 0.5]], "relaxed_in": "r²SCAN", "starting_structure": "a calculated one from the Alexandria database"}, "values": {"resistivity_300K_microohm_cm": 12, "resistivity_by_axis_300K_microohm_cm": {"a": 12, "c": 13}, "resistivity_rise_300K_percent_per_K": 0.34, "resistivity_77K_microohm_cm": 2.7, "resistivity_of_8nm_wire_along_best_of_three_axes_300K_microohm_cm": 23, "current_weighted_mean_free_path_300K_nm": 9.9, "drude_lifetime_300K_fs": 6.2, "electronic_thermal_conductivity_by_wiedemann_franz_300K_W_per_m_K": 59, "plasma_energy_eV": 8.0, "plasma_energy_by_axis_eV": {"a": 7.3, "c": 9.2}, "root_mean_square_fermi_speed_1e6_m_per_s": 1.34, "states_of_both_spins_at_fermi_level_per_eV_per_atom": 0.2, "electron_phonon_coupling_lambda": 0.65, "transport_electron_phonon_coupling": 0.7, "phonon_energy_below_which_half_of_the_transport_coupling_lies_meV": 6.7, "phonon_energy_below_which_half_of_the_resistivity_at_77K_lies_meV": 6.0}, "ground_state": {"method": "r²SCAN", "program": "dft", "energy_above_hull_meV_per_atom": 18, "magnetic_order": "none"}, "notes_on_the_results": {"notes": ["The values aren't for the structure given, but for the one to which it relaxes again in r²SCAN, where its volume is 1.3% smaller and its cell's proportions change by 4%.", "In μΩ cm, the resistivity is 1207 times the transport coupling, λ_tr, over the square of the plasma energy in eV, times 0.99 for how fully 300 K excites the phonons, and times 0.95 for the rest: the current favours the states that scatter least, and the bands change within kT of the Fermi level. The rise with temperature and the value at 77 K are by Ziman's formula, which at 77 K lay 10 to 80% above the full Boltzmann equation in our tests.", "The wire is a square one along c, the best of three directions at right angles, whose walls scatter every electron diffusely. Wires in other directions may differ: in our two tests on cubic metals, they gave up to 7% more in NiAl, and about twice as much in ReO₃.", "The mean free path isn't scaled to the converged plasma energy, and its convergence with the mesh for the Fermi surface wasn't checked. With an eighth of the points on the mesh for the Fermi surface, the resistivity comes out 2% lower, and changes by up to 3% along single directions, and the wire's differs by 2%. The full mesh's density of states is within 3% of the converged one. The phonons' own mesh wasn't refined. At q = (0.5, 0, 0) and q = (0.5, 0, 0.5) in the reciprocal axes of the cell that is given, where a distortion would double the primitive cell, the phonons are merely interpolated, so an instability there could be missed.", "The remaining notes are on the crystal's structure and ground state.", "Learned potentials relaxed some other structures of this formula and put them higher, and DFT didn't calculate them, so one may still be lower."]}, "run_times": {"this_property": ["r²SCAN single point, 2 runs (16 atoms): 13 s (75 k-points) and 66 s (600 k-points) on 4 vCPUs (Intel Xeon).", "r²SCAN relaxation, 2 runs (16 atoms, 9 steps): 11 s (196 k-points) and 39 s (600 k-points) on 16 vCPUs.", "r²SCAN DFPT electron–phonon coupling with its ground state, Boltzmann resistivity and Eliashberg equations (16 atoms, 144 k-points, 18-point q-mesh, 3,888-point fine k- and q-mesh): 54 min on 60 vCPUs (Intel Xeon).", "Together these used 54 vCPU-hours."]}}